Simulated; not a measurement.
{"formula": "ZnSnO3", "space_group": "R3c", "property": "point defect", "of": {"defect": "Zn on Sn's site"}, "method": {"name": "HSE06 supercell at one k-point, with the atoms held where r²SCAN left them after a search in PBEsol, and corrected for its size", "program": "VASP 6.6.1, with our DFT code for the band gap and the permittivities, and pydefect 0.10.1 for the correction", "known_error": "This sort of defect wasn't checked systematically, but donors' levels deeper than 0.1 eV were 0.3 eV from measured ones on average, and anion vacancies' 0.5 eV."}, "notes": ["Charges from +2 to −2 were calculated, in a supercell of 80 atoms whose images lie 10.5 Å apart. There, at one mean-value k-point, away from Γ, VASP relaxed 16 defect structures with PBEsol, and then, with r²SCAN, the best at each charge that the defect held. A relaxation stops, often at its first step in the second functional, once it is predicted to gain under 4 meV more in the first or 8 meV in the second, and that gain is counted. One that runs out of steps may have up to 50 meV left. The size correction (after Kumagai and Oba) uses a static permittivity of 13 to 22 by axis.", "VASP then ran HSE06 on six of the defect's structures and on the perfect cell, with the atoms held. Those are the states that were stable in r²SCAN or might become so, and the hybrid hasn't tested any other charge. The valence-band top is the perfect cell's highest level, moved by r²SCAN's step from its k-point to the true top, and the gap of 3.1 eV is HSE06's by our DFT code. These values leave out spin–orbit coupling, which hardly changes the ground state's gap.", "Only the nearest neighbours are listed, so longer bonds may be left out.", "The remaining notes are on the crystal's structure and ground state.", "The gap of an oxide of Zn, Cd, In or tetravalent Sn in r²SCAN is often half the real one."], "caution": "Some of these results are doubtful; see the notes after them.", "structure": {"cell": {"a": 5.27, "c": 14.02}, "sites": [["Zn", "6a", 0, 0, 0], ["Sn", "6a", 0, 0, 0.2179], ["O", "18b", 0.0358, 0.3569, 0.2876]], "relaxed_in": "r²SCAN", "starting_structure": "a calculated one from the Materials Project"}, "values": {"host_band_gap_eV": 3.14, "stable_charges": [1, -1, -2], "transition_levels": [{"charges": "+1/-1", "above_valence_band_eV": 0.9, "below_conduction_band_eV": 2.25}, {"charges": "-1/-2", "above_valence_band_eV": 1.0, "below_conduction_band_eV": 2.14}]}, "ground_state": {"method": "r²SCAN", "program": "our DFT code", "energy_above_hull_meV_per_atom": 32, "magnetic_order": "none"}, "notes_on_the_results": {"notes": ["As the Fermi level rises through the gap, the defect's charge goes from +1 to −1, then −2. (+1/−1) lies 0.90 eV above the valence-band top and 2.25 eV below the conduction-band bottom. It takes more than one electron at once (negative U), and there the charge 0 lies 0.27 eV higher. (−1/−2) lies 1.00 eV above the valence-band top and 2.14 eV below the conduction-band bottom.", "Counting from the valence-band top, the study from r²SCAN's energies, in the same gap, has (+2/0) at 0.31 eV; (0/−1) at 1.26 eV; (−1/−2) at 1.60 eV. Not all of that study's levels are settled.", "At a charge of −2, it has 6 O at 2.04 to 2.20 Å, where Sn had 6 O at 2.04 to 2.10 Å. At a charge of −1, with one unpaired electron and 52% of the atoms' spin on two O, it has 6 O at 1.99 to 2.30 Å, where Sn had 6 O at 2.04 to 2.10 Å. At a charge of +1, with one unpaired electron and 80% of the atoms' spin on two O, it has 4 O at 1.88 to 2.00 Å, where Sn had 6 O at 2.04 to 2.10 Å (of which 2 O are now 2.42 to 2.48 Å away), and lies 0.6 Å off the site, and one O atom has moved 1.7 Å off its site.", "At a charge of +2, HSE06 leaves a force of 2.2 eV/Å, net of any in the perfect cell, on an atom of a localised state that misses being stable by 0.45 eV, so that state might gain up to some tenths of an eV by relaxing.", "HSE06 often makes so wide a gap too narrow, by a few tenths of an eV or, in the widest, by over 2 eV, so levels may lie further from one edge or both than is given, and one just inside the true gap may be missed.", "The remaining notes are on the crystal's structure and ground state.", "Only estimates put some other structures of this formula higher, so one may still be lower. They rest partly on a stored DFT result in VASP's r²SCAN+rVV10, shifted by a fit to the scale of our DFT code's r²SCAN, and partly on a structure that a learned potential relaxed, and DFT didn't."]}, "run_times": {"this_property": ["Our DFT code, r²SCAN single point (10 atoms, 108 k-points): 4 s on 4 vCPUs (AMD EPYC).", "Our DFT code, HSE06 single point (10 atoms, 108 k-points): 14 s on 16 vCPUs (Intel Xeon).", "Our DFT code, r²SCAN single point with band energies (10 atoms, 196 k-points, bands at 4 k-points): 5 s on 4 vCPUs (AMD EPYC).", "Our DFT code, r²SCAN DFPT Γ-point phonons, permittivity and Born charges with their ground state (10 atoms, 5×5×5 k-mesh, further k-points of its own for the field's response): 28 s on 16 vCPUs (AMD EPYC).", "pydefect, finite-size charge corrections, 30 runs: 1 to 3 s each on 4 vCPUs, summing to 65 s.", "Its runs, timed or not, include those on the perfect crystal, and the semilocal search for the defect's structures."]}}